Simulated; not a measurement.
{"formula": "MgCrSi2O6", "space_group": "C2/c", "property": "magnetocrystalline anisotropy and orbital moments", "method": {"name": "r²SCAN with spin–orbit coupling, in the projected form, by second variation", "program": "dft", "known_error": "Our tests hardly cover such a crystal, and so don't give its error. r²SCAN has no unique form for spins that can tilt. On 60 random magnets with small cells, in the DFT code but with older PAW data and coarser k-meshes, the spin–orbit part in its multicollinear form, which we trust less, differed from the projected form's by a median of 21%, and had the other sign for 6. In the projected form, second variation came within 10% of self-consistent runs for 56 of the 58 of those that had both."}, "notes": ["Spin–orbit coupling is added to the collinear state by second variation. In r²SCAN the spin moments within atomic spheres are Cr ±3.14 μB. This calculation leaves out the U, so its moments and gap differ from the ground state's. Without spin–orbit coupling, and on a rough k-mesh, the gap is about 1.5 eV.", "The anisotropy is for 0 K, and includes the dipolar energy. We haven't tested the orbital moments against measurements.", "The remaining notes are on the crystal's structure and ground state.", "In our tests on oxides, the gap in r²SCAN with a U missed measured ones by 0.5 eV on average, and was about as often too wide as too narrow.", "r²SCAN+U can choose the wrong magnetic order, or give one to a crystal that really has none."], "caution": "Some of these results are doubtful; see the notes after them.", "structure": {"cell": {"a": 9.803, "b": 8.918, "c": 5.321, "beta": 110.48}, "sites": [["Mg", "4e", 0, 0.0953, 0.25], ["Cr", "4e", 0, 0.7335, 0.25], ["Si", "8f", 0.2041, 0.4109, 0.2281], ["O", "8f", 0.1201, 0.0866, 0.6525], ["O", "8f", 0.125, 0.2513, 0.1462], ["O", "8f", 0.144, 0.5043, 0.9426]], "relaxed_in": "r²SCAN+U (U = 1 eV on Cr)", "starting_structure": "a calculated one from the Alexandria database"}, "values": {"anisotropy_constant_MJ_per_m3": 0.17, "anisotropy_energy_meV_per_magnetic_atom": 0.12, "easy_axis": "[1 0 −0.57]", "hard_axis": "[0.32 0 1]", "direction_is_clear_of_the_known_error": null, "orbital_moments_μB": {"spins along [1 0 −0.57]": {"Cr": -0.031}, "spins along b": {"Cr": -0.024}}}, "ground_state": {"method": "r²SCAN+U", "program": "dft", "energy_above_hull_meV_per_atom": 43, "magnetic_order": "antiferromagnetic"}, "notes_on_the_results": {"notes": ["In the calculated order, spins are opposed in all of the Cr–Cr pairs at 4.70 Å and in all at 4.94 Å. The real crystal's pattern can be another.", "These values may be far off, even in sign, since it is an insulator whose Cr has 4 of one spin's d orbitals, and none of the other's, over 80% full.", "The easiest direction comes out as [1 0 −0.57]. Spins along b cost 0.119 meV per magnetic atom more, and along [0.32 0 1], the hardest, 0.474. The barrier between the first two is K = 0.175 MJ/m³. In our tests on insulators semilocal functionals have missed by as much as this K, so which direction is easiest is in some doubt.", "In meV per magnetic atom, the energy along b less that along [1 0 −0.57] is made of +0.114 from spin–orbit coupling in second variation and +0.005 from the dipolar fields between the atoms (without a sample's shape). Half the change in each element's spin–orbit energy is Mg +0.000, Cr +0.113, Si +0.001, O +0.000. That splits what two elements cause together equally between them, and would add up to the first part if second order were exact.", "Orbital moments are means over a site's atoms, projected on orthogonalised (Löwdin) atomic orbitals, in second variation, and positive where parallel to the atom's spin.", "The dipolar part is summed over the spin density of the run without spin–orbit coupling. It leaves out each atom's field on itself, taking an atom to be all the points that lie nearest to it. With touching spheres as the atoms, it would be +0.018 meV per magnetic atom, in place of +0.005.", "In its projected form, r²SCAN sees the spin density only along the direction that is being tested, so a tilt of the spins away from that direction has no exchange field.", "The finest k-mesh has 360 points, with a smearing of 0.05 eV. The directions are compared by their free energies at that smearing. The PAW data and the cutoff, of 594 eV, are the defaults of the DFT code.", "The remaining notes are on the crystal's structure and ground state.", "Another structure of this formula, one from the Materials Project in space group Pbca, lies 5 meV per atom below the crystal.", "The lowest calculated mixture of competing phases rests on the fitted energy of Cr, with which that metal's compounds are usually off by 0.1 eV for each of its atoms, and seldom by over 0.3. Alloys and other metal-rich compounds of Cr are left out in r²SCAN+U, and one of them might lower the mixture."]}, "run_times": {"this_property": ["r²SCAN single point (20 atoms, 45 k-points, spin-polarised): 36 s on 4 vCPUs (Intel Xeon).", "NumPy and SciPy, dipolar sum over the spin density: 15 s on 4 vCPUs (Intel Xeon).", "r²SCAN single point with force-theorem magnetic anisotropy, continued from the converged state (20 atoms, 45 k-points, 360-point k-mesh for the non-self-consistent bands, spin-polarised): 4.4 min on 4 vCPUs (Intel Xeon).", "Together these used 21 vCPU-minutes."]}}